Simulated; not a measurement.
{"property": "hyperfine couplings of a paramagnetic defect, as ESR and ENDOR would see them", "host": "wurtzite GaN", "formula": "GaN", "defect": "an interstitial F next to an interstitial H", "symbol": "F_i–H_i", "charge": 1, "spin_S": "1/2", "method": "Every coupling is calculated by DFT, and not measured, in the plane-wave PAW program VASP 6.6.1 (a patched build), with the tensors as in Szász, Hornos, Marsman and Gali (Phys. Rev. B 88, 075202). Each is under its method's name: the screened hybrid HSE06; DD-PBE0, an unscreened hybrid with a share of 1/ε∞ = 0.184 of exact exchange (with ε∞ from r²SCAN in our DFT code); the meta-GGA r²SCAN; or the GGA PBEsol. With less exact exchange a trapped carrier tends to spread further. The cell has 156 sites, on r²SCAN's lattice from our DFT code, with the Γ point alone, a cutoff of 405 eV and the PAW files F, Ga_d_GW, H and N. The starting structure and the spin came from an earlier search over sites, shapes and spins, in r²SCAN and HSE06 in our DFT code. HSE06 relaxed it at that spin, aiming at forces under 0.05 eV/Å. Each method was then made self-consistent at that one structure and spin, from HSE06's orbitals. To show the one k-point's error, which is probably smaller in the hybrids, PBEsol was also run on a 2×2×2 Monkhorst–Pack mesh. The contact term includes VASP's perturbative term for the core's polarisation at F and N, which VASP finds with a GGA's potential in every method. It leaves out the frozen core's polarisation at Ga. The calculation is scalar-relativistic, with no spin–orbit coupling, and so has no g shift and no orbital term. It has no vibrations either. Nuclear spins, moments and abundances are from EasySpin's table, after Stone (IAEA INDC(NDS)-0658 and 0650).", "lab_check": "For nuclei other than transition-metal guests' own, the method passed its check against 73 measured couplings of 45 centres: HSE06's median error in a coupling's size was 7%, with 65 within 30%. DD-PBE0's was 7%, r²SCAN's 10% and PBEsol's 19%. HSE06's median error in 16 measured quadrupole couplings' sizes was 8%, and 58 of 71 centres had the point group of their source's model. Signs weren't checked, and many of the measured values were read from abstracts or from others' tables. Another 8 measured centres have no finished calculation.", "known_error": "In tests in HSE06 on a few centres, the largest coupling of the atom with the most spin changed by up to 7% in a cell twice as large (5 centres, in SiC, AlN, Si₃N₄ and HfO₂), by up to 3% with a higher cutoff and finer grids (9 centres), and by under 1% when relaxed further (10). In the first two of those tests, weaker couplings changed by up to 11% and 6%. All of those were at the Γ point. For five more centres in smaller cells of InGaZnO₄, In₂O₃ and ZnO, three of them at a mean-value point, the higher cutoff and finer grids changed none by over 4%. In narrower gaps the spin reaches further, and the errors are larger: for Se⁺ in Si, in PBEsol, 512 sites on a mesh changed the nearest Si's coupling by about 20%, and a weaker one by over a factor of two. Each PAW file was tested on a few small radicals or free ions, against all-electron X2C in PySCF in the same functional, with the coupling's operator by our own code. Each isotope below has VASP's error in a for the worst test with s-like spin, and for the worst with pure p or d spin, whose a comes from polarisation alone, where there was such a test. Those errors are percentages of the all-electron HSE06 value, and a positive one lies on the side away from zero. With p or d spin, much of r²SCAN's and PBEsol's difference from HSE06 in a is this error in the core's treatment, so b and the atoms' spins compare the functionals more fairly. The field gradients weren't tested in that way. Quadrupole couplings of B, Zn, Ga, Ge and In may be somewhat off. Searching 61 defects again, with three times the random moves, found a lower state at 7 of their 183 stable charges (4%).", "definitions": "Couplings are for H = S·A·I, with the state's whole spin S, and include the sign of the isotope's magnetic moment. The isotropic part a is the contact term. The axial part b is half of the dipolar principal value of largest size, so an axial tensor has a + 2b along its axis and a − b across it. At g = 2, 28.0 MHz splits a line by 1 mT. Vzz is the electric field gradient's principal value of largest size, and η is |Vxx − Vyy|/|Vzz|. In the methods other than HSE06, b and Vzz are from the principal values whose axes lie nearest to HSE06's. An atom's spin is the net spin, in electrons, of all the space that is nearer to it than to any other atom, so a vacancy's is shared among its neighbours. The parts by angular momentum are those within its PAW sphere, which misses much of a diffuse orbital and can take in some of a neighbour's. Places are in Å from the defect's middle. They and the axes are in the Cartesian frame of the primitive cell below. A small v is a vacancy.", "notes": ["The search met a lower state, at this charge or another, in which the host had rearranged further or another defect had formed. That state wasn't taken as a start."], "structure_in_HSE06": {"in_words": "One H lies between the sites, with 1 N at 1.02 Å. One F lies between the sites, with 2 Ga at 1.88 to 1.91 Å, 1 N at 2.07 Å and 1 H at 2.30 Å. Those two atoms are 2.30 Å apart. Of the host's other atoms, these have drawn apart: Ga–N from 1.95 to 3.09 Å and Ga–N from 1.95 to 2.80 Å.", "atoms_as_element_x_y_z_spin": ["H 0.35 -0.95 -0.55 0.05", "F -0.35 0.95 0.55 0.09", "N 0.96 -0.13 -0.64 0.73", "Ga 0.48 2.64 0.64 0.00", "Ga -1.46 -0.60 0.68 0.00", "N -1.07 -2.29 -0.13 0.00", "Ga 2.36 -0.60 0.54 0.00", "Ga 0.57 0.44 -2.41 -0.01", "N 2.18 -2.41 -0.14 0.03", "Ga -1.08 -2.30 -2.12 0.00", "Ga 0.54 -3.24 0.52 0.00", "N -1.12 3.31 -0.15 0.00", "N 0.54 2.36 2.53 0.00", "N -1.13 -0.52 2.55 0.00", "N -2.80 0.44 -0.15 0.00", "Ga 0.50 0.46 3.05 0.00", "Ga -2.67 2.29 0.50 0.00", "N -1.09 -0.47 -2.78 0.00"]}, "spin_on_all_atoms_by_element": {"HSE06": {"F": 0.09, "Ga": -0.01, "H": 0.05, "N": 0.87}, "DD-PBE0": {"F": 0.09, "Ga": 0.0, "H": 0.05, "N": 0.86}, "r²SCAN": {"F": 0.09, "Ga": -0.01, "H": 0.04, "N": 0.87}, "PBEsol": {"F": 0.11, "Ga": 0.01, "H": 0.04, "N": 0.84}, "PBEsol on the mesh": {"F": 0.11, "Ga": 0.01, "H": 0.04, "N": 0.83}}, "isotopes": {"¹⁹F": {"I": "1/2", "γ/2π_MHz/T": 40.078, "natural_abundance_percent": 100.0, "tests_on_radicals": {"with s-like spin": {"all_electron_a_in_HSE06_MHz": 999, "VASP's_error_percent": {"HSE06": -1, "r²SCAN": 7, "PBEsol": 0}}, "with pure p spin": {"all_electron_a_in_HSE06_MHz": 153, "VASP's_error_percent": {"HSE06": 32, "r²SCAN": 205, "PBEsol": 59}}, "VASP's_error_in_b_in_HSE06_percent": 1}}, "¹H": {"I": "1/2", "γ/2π_MHz/T": 42.577, "natural_abundance_percent": 99.9885, "tests_on_radicals": {"with s-like spin": {"all_electron_a_in_HSE06_MHz": 1440, "VASP's_error_percent": {"HSE06": 0, "r²SCAN": 1, "PBEsol": 0}}}}, "¹⁴N": {"I": "1", "γ/2π_MHz/T": 3.078, "Q_barn": 0.02044, "natural_abundance_percent": 99.632, "tests_on_radicals": {"with s-like spin": {"all_electron_a_in_HSE06_MHz": 127, "VASP's_error_percent": {"HSE06": 2, "r²SCAN": 13, "PBEsol": 5}}, "with pure p spin": {"all_electron_a_in_HSE06_MHz": 26.2, "VASP's_error_percent": {"HSE06": 6, "r²SCAN": 67, "PBEsol": 22}}, "VASP's_error_in_b_in_HSE06_percent": 3}}, "⁶⁹Ga": {"I": "3/2", "γ/2π_MHz/T": 10.248, "Q_barn": 0.171, "natural_abundance_percent": 60.108, "tests_on_radicals": {"with s-like spin": {"all_electron_a_in_HSE06_MHz": 1783, "VASP's_error_percent": {"HSE06": -1, "r²SCAN": -3, "PBEsol": 0}}, "with pure p spin": {"all_electron_a_in_HSE06_MHz": -310, "VASP's_error_percent": {"HSE06": 22, "r²SCAN": 31, "PBEsol": 5}}, "VASP's_error_in_b_in_HSE06_percent": -2}}}, "about_the_shells": "No symmetry was imposed on the runs. The approximate point group has those of the crystal's operations that keep the nearby atoms within 0.07 Å (0.2 Å in a flexible network, if its bonds match), and the main spins and their couplings within 15%, in HSE06 or on a mesh if one was run. Spins and tensors are averaged over it, since the supercell and its k-point often have less symmetry than the defect. Where they split like nuclei by more than that, the group found is too low. A shell is the nuclei of one element that lie about as far from the defect's middle and whose principal values match within about 5% of the largest, by symmetry or by chance. Its values are their mean, and its place, neighbours and axis are those of one of them. Only the defect's own atoms, those with the most spin and the most strongly coupled are given, and none that lies nearly as close to the defect's image in the next cell. The values are for one frozen structure, whose spin can be gathered on fewer atoms than ESR finds. A real centre that hops or tunnels between like distortions shows their average, and one on another of the host's sites may differ.", "approximate_point_group": "C1", "shells": [{"nucleus": "¹⁹F", "count": 1, "role": "the defect's own", "place_Å": "-0.35 0.95 0.55", "from_the_nearest_atom_with_the_most_spin_Å": 2.07, "neighbours": "2 Ga at 1.88 to 1.91 Å and 1 N at 2.07 Å", "spin_on_each_atom": {"HSE06": 0.091, "DD-PBE0": 0.094, "r²SCAN": 0.094, "PBEsol": 0.106, "PBEsol on the mesh": 0.106}, "spin_in_its_sphere_in_HSE06": {"s": 0.006, "p": 0.079}, "isotropic_a_MHz": {"HSE06": 526, "DD-PBE0": 506, "r²SCAN": 530, "PBEsol": 442, "PBEsol on the mesh": 446}, "core's_part_of_a_in_HSE06_MHz": -118, "axial_b_MHz": {"HSE06": 178, "DD-PBE0": 182, "r²SCAN": 182, "PBEsol": 196, "PBEsol on the mesh": 196}, "principal_values_in_HSE06_MHz": [881, 350, 346], "axis_of_b_in_HSE06": "0.62 -0.53 -0.58"}, {"nucleus": "¹H", "count": 1, "role": "the defect's own", "place_Å": "0.35 -0.95 -0.55", "from_the_nearest_atom_with_the_most_spin_Å": 1.02, "neighbours": "1 N at 1.02 Å", "spin_on_each_atom": {"HSE06": 0.047, "DD-PBE0": 0.047, "r²SCAN": 0.043, "PBEsol": 0.045, "PBEsol on the mesh": 0.045}, "spin_in_its_sphere_in_HSE06": {"s": -0.012, "p": 0.008}, "isotropic_a_MHz": {"HSE06": -51.7, "DD-PBE0": -48.6, "r²SCAN": -53.0, "PBEsol": -38.8, "PBEsol on the mesh": -39.0}, "axial_b_MHz": {"HSE06": 27.9, "DD-PBE0": 27.2, "r²SCAN": 27.6, "PBEsol": 24.5, "PBEsol on the mesh": 24.6}, "principal_values_in_HSE06_MHz": [-101, -58.5, 4.12], "axis_of_b_in_HSE06": "0.60 0.80 -0.09"}, {"nucleus": "¹⁴N", "count": 1, "role": "the one with the most spin in HSE06", "place_Å": "0.96 -0.13 -0.64", "neighbours": "1 H at 1.02 Å and 2 Ga at 1.89 to 1.90 Å", "spin_on_each_atom": {"HSE06": 0.732, "DD-PBE0": 0.715, "r²SCAN": 0.716, "PBEsol": 0.636, "PBEsol on the mesh": 0.64}, "spin_in_its_sphere_in_HSE06": {"s": 0.023, "p": 0.55}, "isotropic_a_MHz": {"HSE06": 36.3, "DD-PBE0": 32.9, "r²SCAN": 59.9, "PBEsol": 24.6, "PBEsol on the mesh": 24.7}, "core's_part_of_a_in_HSE06_MHz": -41.4, "axial_b_MHz": {"HSE06": 41.0, "DD-PBE0": 40.3, "r²SCAN": 40.8, "PBEsol": 35.6, "PBEsol on the mesh": 35.7}, "principal_values_in_HSE06_MHz": [118, -4.97, -4.34], "axis_of_b_in_HSE06": "0.61 -0.56 -0.56", "quadrupole_coupling_eQVzz/h_MHz": {"HSE06": 2.95, "DD-PBE0": 2.84, "r²SCAN": 2.7, "PBEsol": 2.27, "PBEsol on the mesh": 2.3}, "η_in_HSE06": 0.78}, {"nucleus": "⁶⁹Ga", "count": 1, "place_Å": "0.57 0.44 -2.41", "from_the_nearest_atom_with_the_most_spin_Å": 1.89, "neighbours": "4 N at 1.89 to 1.94 Å", "spin_on_each_atom": {"HSE06": -0.007, "DD-PBE0": -0.006, "r²SCAN": -0.008, "PBEsol": -0.003, "PBEsol on the mesh": -0.003}, "spin_in_its_sphere_in_HSE06": {"s": -0.005, "p": -0.013, "d": 0.007}, "isotropic_a_MHz": {"HSE06": -88.6, "DD-PBE0": -83.5, "r²SCAN": -86.6, "PBEsol": -69.1, "PBEsol on the mesh": -68.8}, "axial_b_MHz": {"HSE06": -2.12, "DD-PBE0": -2.11, "r²SCAN": -2.53, "PBEsol": -2.55, "PBEsol on the mesh": -2.51}, "principal_values_in_HSE06_MHz": [-92.9, -88.0, -85.0], "axis_of_b_in_HSE06": "0.33 0.33 0.89", "quadrupole_coupling_eQVzz/h_MHz": {"HSE06": 28.7, "DD-PBE0": 28.2, "r²SCAN": 27.5, "PBEsol": 26.0, "PBEsol on the mesh": 26.0}, "η_in_HSE06": 0.52}, {"nucleus": "⁶⁹Ga", "count": 1, "place_Å": "2.36 -0.60 0.54", "from_the_nearest_atom_with_the_most_spin_Å": 1.9, "neighbours": "4 N at 1.90 to 1.94 Å", "spin_on_each_atom": {"HSE06": -0.003, "DD-PBE0": -0.002, "r²SCAN": -0.004, "PBEsol": 0.0, "PBEsol on the mesh": 0.001}, "spin_in_its_sphere_in_HSE06": {"s": -0.005, "p": -0.011, "d": 0.01}, "isotropic_a_MHz": {"HSE06": -83.2, "DD-PBE0": -79.1, "r²SCAN": -85.6, "PBEsol": -69.0, "PBEsol on the mesh": -68.3}, "axial_b_MHz": {"HSE06": 3.43, "DD-PBE0": 3.44, "r²SCAN": 3.39, "PBEsol": 3.65, "PBEsol on the mesh": 3.68}, "principal_values_in_HSE06_MHz": [-89.7, -83.7, -76.4], "quadrupole_coupling_eQVzz/h_MHz": {"HSE06": 28.7, "DD-PBE0": 28.3, "r²SCAN": 27.3, "PBEsol": 26.3, "PBEsol on the mesh": 26.3}, "η_in_HSE06": 0.04}, {"nucleus": "⁶⁹Ga", "count": 1, "place_Å": "2.16 -0.50 -4.78", "from_the_nearest_atom_with_the_most_spin_Å": 4.32, "neighbours": "4 N at 1.93 to 1.96 Å", "spin_on_each_atom": {"HSE06": 0.007, "DD-PBE0": 0.007, "r²SCAN": 0.008, "PBEsol": 0.01, "PBEsol on the mesh": 0.01}, "spin_in_its_sphere_in_HSE06": {"s": 0.001, "p": 0.006, "d": 0.002}, "isotropic_a_MHz": {"HSE06": 16.7, "DD-PBE0": 17.6, "r²SCAN": 19.5, "PBEsol": 21.6, "PBEsol on the mesh": 23.8}, "axial_b_MHz": {"HSE06": 4.68, "DD-PBE0": 4.99, "r²SCAN": 5.21, "PBEsol": 6.18, "PBEsol on the mesh": 6.22}, "principal_values_in_HSE06_MHz": [26.0, 12.1, 11.9], "axis_of_b_in_HSE06": "0.13 -0.02 0.99", "quadrupole_coupling_eQVzz/h_MHz": {"HSE06": -6.82, "DD-PBE0": -6.82, "r²SCAN": -6.69, "PBEsol": -6.72, "PBEsol on the mesh": -6.85}, "η_in_HSE06": 0.07}, {"nucleus": "¹⁴N", "count": 1, "place_Å": "2.20 -0.52 -2.85", "from_the_nearest_atom_with_the_most_spin_Å": 2.56, "neighbours": "4 Ga at 1.93 to 1.96 Å", "spin_on_each_atom": {"HSE06": 0.074, "DD-PBE0": 0.077, "r²SCAN": 0.079, "PBEsol": 0.093, "PBEsol on the mesh": 0.091}, "spin_in_its_sphere_in_HSE06": {"s": 0.005, "p": 0.053}, "isotropic_a_MHz": {"HSE06": 12.4, "DD-PBE0": 11.9, "r²SCAN": 13.8, "PBEsol": 10.7, "PBEsol on the mesh": 10.9}, "core's_part_of_a_in_HSE06_MHz": -3.95, "axial_b_MHz": {"HSE06": 4.16, "DD-PBE0": 4.32, "r²SCAN": 4.46, "PBEsol": 4.91, "PBEsol on the mesh": 4.82}, "principal_values_in_HSE06_MHz": [20.7, 8.27, 8.22], "axis_of_b_in_HSE06": "-0.59 0.08 0.80", "quadrupole_coupling_eQVzz/h_MHz": {"HSE06": 0.59, "DD-PBE0": 0.56, "r²SCAN": 0.56, "PBEsol": 0.47, "PBEsol on the mesh": 0.47}, "η_in_HSE06": 0.88}, {"nucleus": "⁶⁹Ga", "count": 1, "place_Å": "3.76 -3.29 0.50", "from_the_nearest_atom_with_the_most_spin_Å": 4.38, "neighbours": "4 N at 1.92 to 1.95 Å", "spin_on_each_atom": {"HSE06": 0.003, "DD-PBE0": 0.003, "r²SCAN": 0.004, "PBEsol": 0.004, "PBEsol on the mesh": 0.005}, "spin_in_its_sphere_in_HSE06": {"p": 0.003, "d": 0.001}, "isotropic_a_MHz": {"HSE06": 6.83, "DD-PBE0": 7.31, "r²SCAN": 7.91, "PBEsol": 8.87, "PBEsol on the mesh": 11.6}, "axial_b_MHz": {"HSE06": 2.24, "DD-PBE0": 2.4, "r²SCAN": 2.52, "PBEsol": 3.11, "PBEsol on the mesh": 3.06}, "principal_values_in_HSE06_MHz": [11.3, 4.66, 4.53], "axis_of_b_in_HSE06": "0.87 -0.39 0.31", "quadrupole_coupling_eQVzz/h_MHz": {"HSE06": 5.08, "DD-PBE0": 5.04, "r²SCAN": 5.06, "PBEsol": 4.81, "PBEsol on the mesh": 4.87}, "η_in_HSE06": 0.74}], "agreement_between_methods": {"about": "Each is against HSE06. The overlap is 1 − Σ|s − s′|/Σ(|s| + |s′|) over all atoms, and is 1 where their spins are the same. The counts and the mean are over the shells above that have a principal value of 5 MHz or more in HSE06, and the mean is of the changes' sizes, in the principal value whose axis lies nearest to that of HSE06's largest.", "DD-PBE0": {"overlap_of_the_atoms'_spins": 0.98, "shells_with_the_same_sign_of_a": "8 of 8", "same_strongest_shell": true, "mean_change_in_the_largest_principal_value_percent": 4}, "r²SCAN": {"overlap_of_the_atoms'_spins": 0.98, "shells_with_the_same_sign_of_a": "8 of 8", "same_strongest_shell": true, "mean_change_in_the_largest_principal_value_percent": 8}, "PBEsol": {"overlap_of_the_atoms'_spins": 0.9, "shells_with_the_same_sign_of_a": "8 of 8", "same_strongest_shell": true, "mean_change_in_the_largest_principal_value_percent": 18}}, "host_crystal": {"space_group": "P6_3mc", "primitive_cell_Å": ["3.1839 0.0000 0.0000", "-1.5920 2.7574 0.0000", "0.0000 0.0000 5.1846"], "supercell_matrix": [[3, -1, 1], [-2, -3, 2], [1, -2, -2]], "nearest_image_Å": 12.6}, "run_times": ["a rough start in PBEsol or PBEsol+U, an HSE06 relaxation, and the couplings in HSE06 and then in the three other methods, and in PBEsol on a mesh, in VASP (158 atoms): 8,648 s on 32 vCPUs (AMD EPYC)."]}